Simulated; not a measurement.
{"formula": "Ti2RhN", "space_group": "R-3m", "property": "orbital make-up of the electronic states", "method": {"name": "r²SCAN, with Löwdin's projections of the states", "program": "our DFT code", "known_error": "In our tests on 61 crystals, our DFT code and VASP agreed within 0.05 eV on a centre and 1 point on a share nine times in ten, but another choice of orbitals often changes a share by 10 to 60% of itself, and typically moves a centre by 0.1 eV, or by 0.3 for an early metal's d and 0.7 for a metal's p."}, "notes": ["Our DFT code projects the states on free atoms' orbitals, made orthogonal by Löwdin's method, and our own script averages over energy, so counts and shares are approximate.", "A shell's centre is the mean energy of the middle 80% of its filled states, over all its element's atoms, and its marks are the means around their 10% and 90% points. Its count includes its share of the bonds, so a formally empty shell has one too.", "What a shell has below the lowest energy that is counted, as in the 2s bands of N, O and F, is left out, so its count can be short.", "Energies are from the Fermi level, and states are counted down to −12 eV. A shell may have gaps between its marks, so its centre is a mean and needn't be a level. Weight in a distant band can pull a mark far out, and the centre too.", "Densities of states are of both spins, and are converged to about 5%, except beside narrow peaks and in dips. Those at the Fermi level are averaged over about 0.1 eV, so beside a steep edge they take in its tail.", "The rest of the states lies in shells that aren't named, such as most elements' outer s, or in no orbital, as between the atoms. Most metals' empty p shells aren't projected on, so their neighbours' counts and shares take in part of that weight."], "structure": {"cell": {"a": 2.94, "c": 19.718}, "sites": [["Ti", "6c", 0, 0, 0.2274], ["Rh", "3a", 0, 0, 0], ["N", "3b", 0, 0, 0.5]], "relaxed_in": "r²SCAN", "starting_structure": "a calculated one from the Alexandria database"}, "values": {"filled_shells": {"Ti 3d": {"electrons_per_atom": 2.7, "centre_eV": -2.86, "lower_mark_eV": -6.1, "upper_mark_eV": -0.4}, "Rh 4d": {"electrons_per_atom": 8.3, "centre_eV": -2.91, "lower_mark_eV": -4.2, "upper_mark_eV": -1.1}, "N 2p": {"electrons_per_atom": 4.1, "centre_eV": -5.67, "lower_mark_eV": -6.9, "upper_mark_eV": -4.1}}, "states_at_the_fermi_level_per_eV_per_atom": 0.86, "mean_states_per_eV_per_atom_in_ranges_from_the_fermi_level": {"−1.5 to 0 eV": 0.61, "−0.3 to 0 eV": 0.79, "0 to 0.3 eV": 0.66, "0 to 1.5 eV": 0.76}, "shares_at_the_fermi_level_percent": {"Ti 3d": 54, "Rh 4d": 32, "N 2p": 2, "the rest": 11}, "states_at_the_fermi_level_per_eV_per_atom_of_its_element": {"Ti 3d": 0.93, "Rh 4d": 1.11, "N 2p": 0.075}}, "ground_state": {"method": "r²SCAN", "program": "our DFT code", "energy_above_hull_meV_per_atom": 104, "magnetic_order": "none"}, "notes_on_the_results": {"notes": ["Within 1.5 eV of the Fermi level the density of states, per eV and atom and averaged over about 0.1 eV, is highest (1.30) at +1.45 eV. Within 1.5 eV of the Fermi level it is lowest (0.31) at −0.45 eV."]}, "run_times": {"this_property": ["Our DFT code, r²SCAN single point with density of states (4 atoms, 14×14×14 k-mesh, 26×26×26 k-mesh for the density of states): 10 s on 16 vCPUs (AMD EPYC)."]}}